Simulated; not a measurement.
{"formula": "NaLi3Ge2", "space_group": "Pnma", "property": "relaxed structure and formation energy", "method": {"name": "r²SCAN", "program": "dft", "known_error": "On alloys and other crystals with few anions or none in our tests, it missed measured formation enthalpies by 0.05 eV per atom and volumes by 1.5% on average. Its competing phases and elements may have used one too. Put on one zero, their energies agreed within 0.13 meV per atom in nine of ten, but about one magnetic run in fifty ended in another state."}, "notes": ["A learned potential took the relaxation's first steps, and DFT finished it. No distortion of lower symmetry was looked for, except any that an order of spins or orbitals brings, so the crystal may be unstable against one.", "The hull is built from a list of measured and predicted phases of these elements, in the same method. Most of those were relaxed by a learned potential and then loosely by DFT, which in a few left the potential's cell as it was.", "The states at the Fermi level are averaged over about 0.1 eV.", "A label such as Li1 counts that element's sites, in the structure's order.", "The formation energy is relative to bcc Na, bcc Li and diamond Ge.", "Our list of phases has no other structure of this formula, so none was compared."], "structure": {"cell": {"a": 12.657, "b": 4.435, "c": 7.746}, "sites": [["Na", "4c", 0.0047, 0.25, 0.173], ["Li", "4c", 0.0644, 0.25, 0.5741], ["Li", "4c", 0.252, 0.25, 0.2276], ["Li", "4c", 0.2813, 0.25, 0.5631], ["Ge", "4c", 0.1652, 0.25, 0.8823], ["Ge", "4c", 0.3529, 0.25, 0.904]], "relaxed_in": "r²SCAN", "before_relaxation": {"source": "a calculated one from the Materials Cloud three-dimensional crystals database, as copied in the data set Massive Atomic Diversity", "space_group": "Pnma", "cell": {"a": 12.622, "b": 4.409, "c": 7.71}, "sites": [["Na", "4c", 0.0051, 0.25, 0.1729], ["Li", "4c", 0.0644, 0.25, 0.5726], ["Li", "4c", 0.2513, 0.25, 0.2267], ["Li", "4c", 0.2814, 0.25, 0.5622], ["Ge", "4c", 0.1647, 0.25, 0.8803], ["Ge", "4c", 0.3535, 0.25, 0.9039]]}}, "values": {"formation_energy_eV_per_atom": -0.349, "energy_above_hull_meV_per_atom": 0, "cohesive_energy_eV_per_atom": 2.61, "band_gap_eV": 0.0, "states_at_fermi_level_per_eV_per_atom": 0.17, "unenhanced_sommerfeld_coefficient_mJ_per_K2_per_mol_of_atoms": 0.39, "density_g_per_cm3": 2.89, "volume_Å3_per_atom": 18.12, "magnetic_order": "none", "dimensions_of_bonding": 3, "is_polar": false, "nearest_neighbours_Å": {"Ge–Ge": 2.38, "Li–Li": 2.59, "Li–Ge": 2.68, "Na–Ge": 3.03}, "neighbours": {"Na": "5 Ge (1 at 3.03, 2 at 3.12 and 2 at 3.37 Å), 8 Li at 3.08 to 3.60 Å and 2 Na at 3.48 Å [1 more Ge at 3.80 Å]", "Li1": "4 Ge (1 at 2.68, 1 at 2.71 and 2 at 2.78 Å), 3 Li (1 at 2.75 and 2 at 2.98 Å) and 3 Na (2 at 3.08 and 1 at 3.20 Å)", "Li2": "3 Li (2 at 2.59 and 1 at 2.63 Å), 6 Ge at 2.73 to 2.92 Å and 2 Na at 3.16 and 3.29 Å", "Li3": "4 Li (2 at 2.59, 1 at 2.63 and 1 at 2.75 Å), 6 Ge at 2.71 to 3.05 Å and 3 Na (1 at 3.37 and 2 at 3.60 Å)", "Ge1": "1 Ge at 2.38 Å, 7 Li at 2.71 to 2.89 Å and 3 Na (1 at 3.03 and 2 at 3.12 Å)", "Ge2": "1 Ge at 2.38 Å, 9 Li at 2.68 to 3.05 Å and 2 Na at 3.37 Å [1 more Na at 3.80 Å]"}, "lowest_mixture_of_other_formulas": [{"formula": "Li13Ge5", "space_group": "P-3m1", "share_of_atoms": 0.6, "formation_energy_eV_per_atom": -0.39, "structure_is_by_analogy": true}, {"formula": "NaGe", "space_group": "P2_1/c", "share_of_atoms": 0.2, "formation_energy_eV_per_atom": -0.212, "structure_is_from": "the Materials Project"}, {"formula": "NaLiGe", "space_group": "R-3m", "share_of_atoms": 0.2, "formation_energy_eV_per_atom": -0.269, "structure_is_from": "Alexandria"}], "energy_above_that_mixture_meV_per_atom": -19}, "notes_on_the_results": {"notes": ["The relaxed crystal is itself among the listed phases, one from OQMD.", "No moments survive from a start with parallel spins."]}, "run_times": {"relaxation_and_ground_state": ["The learned potential PET-MAD, first guess at the structure, which DFT may not use (24 atoms): 14 s on 4 vCPUs (AMD EPYC).", "r²SCAN single point, 2 runs (24 atoms): 20 s (72 k-points, light settings) and 38 s (30 k-points, spin-polarised) on 4 vCPUs (AMD EPYC).", "r²SCAN single point, 2 runs (24 atoms): 15 s (210 k-points) and 16 s (72 k-points, spin-polarised, light settings) on 16 vCPUs (AMD EPYC).", "r²SCAN relaxation (24 atoms, 135 k-points, 5 steps): 17 s on 16 vCPUs (AMD EPYC).", "r²SCAN single point with band energies (24 atoms, 120 k-points, bands at 127 k-points): 29 s on 16 vCPUs (AMD EPYC).", "Together these used 25 vCPU-minutes."]}}